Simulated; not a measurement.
{"formula": "CsYW2O8", "space_group": "P-3m1", "property": "Bader charges", "method": {"name": "r²SCAN, with Bader's analysis of the density", "program": "our DFT code", "known_error": "In our tests on over 100 crystals, our DFT code's and VASP's mean charges of an element differed by 0.01 e in the median, and by about 0.3 e at most, in perchlorates, where our DFT code's match a calculation with all the electrons."}, "notes": ["Sites are numbered by element in the order of the structure's list, and are given only where an element's atoms differ by 0.05 e or more.", "A Bader charge is not an oxidation state: in a salt it's usually smaller, and in an alloy it also counts how the atoms share the space.", "Our own script averages the atoms' charges, and gives any maximum of the density on a bond between two like atoms of a non-metal or metalloid to those atoms.", "The values leave out spin–orbit coupling.", "The remaining notes are on the crystal's structure and ground state.", "In a wide-gap oxide of Ti, V, Nb, Ta, Mo or W, the gap in r²SCAN is typically 0 to 15% below the measured edge of absorption, by our tests."], "values": {"mean_charges_e": {"Cs": 0.91, "Y": 2.35, "W": 2.95, "O": -1.15}, "charges_of_unlike_sites_e": {"O1": -1.03, "O2": -1.19}, "mean_basin_volumes_Å3": {"Cs": 36.6, "Y": 12.7, "W": 12.3, "O": 20.1}}, "structure": {"cell": {"a": 6.028, "c": 8.188}, "sites": [["Cs", "1a", 0, 0, 0], ["Y", "1b", 0, 0, 0.5], ["W", "2d", "1/3", "2/3", 0.2641], ["O", "2d", "1/3", "2/3", 0.0518], ["O", "6i", 0.1709, 0.8291, 0.3339]], "relaxed_in": "r²SCAN", "starting_structure": "a calculated one from the Open Quantum Materials Database"}, "ground_state": {"method": "r²SCAN", "program": "our DFT code", "energy_above_hull_meV_per_atom": 16, "magnetic_order": "none"}, "notes_on_the_results": {"notes": ["The basins leave out 9% of the cell, where the density is under 0.001 electrons per bohr³.", "The remaining notes are on the crystal's structure and ground state.", "The crystal lies 16 meV per atom above another structure of this formula, one from the Materials Project in space group C2/c."]}, "run_times": {"this_property": ["Our DFT code, r²SCAN single point with Bader charges (12 atoms, 144 k-points): 9 s on 4 vCPUs (AMD EPYC)."]}}